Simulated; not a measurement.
{"formula": "Zr2MnIn", "space_group": "Pmma", "property": "electric field gradients and quadrupole couplings", "method": {"name": "r²SCAN", "program": "dft", "known_error": "In our tests on 74 crystals, none a known magnet or with a U, 83 quadrupole couplings lay typically 10% from the measured ones, but small ones can be far off, and in four salts with nearly degenerate d orbitals Fe's Mössbauer splittings were mostly 1.6 to 3 times too large."}, "notes": ["The gradients are for atoms at rest. Vzz is the tensor's principal value of largest size. A coupling is the size of eQVzz/h, for the isotope's tabulated quadrupole moment Q (Stone, IAEA, INDC(NDS)-0833, 2021).", "Spin–orbit coupling is left out, which can move the gradients at and beside In. In our tests it moved some heavy elements' by next to nothing, and Bi's in Bi₂Se₃ by over half.", "The gradients are those of the magnetic state, whose order, uneven filling of the orbitals or slight distortion can give a site a gradient or an asymmetry that the structure's symmetry forbids. Where it makes a site's atoms differ, the largest is given. An NQR line leaves out the hyperfine field of that order, which would split it.", "The remaining notes are on the crystal's structure and ground state.", "r²SCAN can give a metal moments that are too large, or that the real one lacks, and can choose the wrong order."], "caution": "Some of these results are doubtful; see the notes after them.", "structure": {"cell": {"a": 4.798, "b": 6.734, "c": 5.126}, "sites": [["Zr", "4k", 0.25, 0.2267, 0.2134], ["Mn", "2e", 0.25, 0, 0.6645], ["In", "2f", 0.25, 0.5, 0.7162]], "relaxed_in": "r²SCAN", "starting_structure": "a calculated one from the Alexandria database"}, "values": {"sites": {"Zr": {"Vzz_1e21_V_per_m2": -3.44, "asymmetry": 0.39, "isotope": "91Zr", "quadrupole_coupling_size_MHz": 14.6, "highest_NQR_line_MHz": 4.27}, "Mn": {"Vzz_1e21_V_per_m2": 5.15, "asymmetry": 0.1, "isotope": "55Mn", "quadrupole_coupling_size_MHz": 41.1, "highest_NQR_line_MHz": 12.3}, "In": {"Vzz_1e21_V_per_m2": -4.61, "asymmetry": 0.91, "Vzz_axis": "along b (towards a neighbouring Mn)", "isotope": "115In", "quadrupole_coupling_size_MHz": 86.0, "highest_NQR_line_MHz": 13.3}}}, "ground_state": {"method": "r²SCAN", "program": "dft", "energy_above_hull_meV_per_atom": 104, "magnetic_order": "antiferromagnetic", "kind_of_order_is_decided_in_this_method": false}, "notes_on_the_results": {"notes": ["By Löwdin's projections, In's p orbital along the axis of Vzz holds 0.95 electrons, and the two across it 0.81 each on average. These counts move charge from anions to cations, so they compare only between sites with like neighbours, and to about 0.03 electron. In our tests an imbalance of under 0.2 electron followed the gradient poorly.", "At Zr and Mn, a coarser mesh of k-points may change the gradient by up to a quarter, or by 0.04 × 10²¹ V/m² where it is small.", "Where the asymmetry is near 1, Vzz's sign and axis say little.", "The remaining notes are on the crystal's structure and ground state.", "The crystal's relaxation began in space group P4/mmm with 4 atoms in the primitive cell, and didn't keep that symmetry.", "The magnetic order is undecided, since the orders that were compared may have ended in different structures or states.", "Against the structure on which the magnetic orders were first compared, the lowest one's relaxation strains the crystal by up to 6.8% and shifts atoms by up to 0.41 Å."]}, "run_times": {"this_property": ["r²SCAN single point with electric field gradients (32 atoms, 162 k-points, spin-polarised): 3.0 min on 16 vCPUs (Intel Xeon).", "r²SCAN single point with electric field gradients (32 atoms, 84 k-points, spin-polarised): 16 min on 4 vCPUs (Intel Xeon).", "r²SCAN single point (32 atoms, 144 k-points, spin-polarised): 3.3 min on 16 vCPUs (Intel Xeon).", "Together these used 2.8 vCPU-hours."]}}